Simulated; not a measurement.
{"material": "V on N-terminated diamond(110)", "family": "contacts to diamond", "design": {"semiconductor": "diamond", "face": "(110)", "contact": "V", "termination": "N"}, "name": "V on N-terminated diamond(110)", "semiconductor": "diamond", "semiconductor_face": "(110)", "contact": "V", "contact_structure": "bcc", "contact_space_group": "Im-3m", "spin": "none, so any magnetic order is left out", "terminating_element": "N", "segregated_element": null, "method": "Periodic cells of alternating semiconductor and contact, each with two interfaces and its own orientation of the contact, which takes the strain. The learned potential PET-MAD chose each cell's endings and arrangement. Our DFT code then relaxed all but the semiconductor's middle in r²SCAN (PAW, 480 eV). A barrier joins r²SCAN's Fermi level to the bulk's HSE06 band edges through the electrostatic potential in that middle, with spin–orbit coupling in the valence edge. It and the interface energy are means of the cell's two interfaces. The interface energy is against the bulk semiconductor and the strained contact, whose strain energy is the learned potential's, at the chemical potentials given, which are in the middle of any range that is left free, and against the pure element for any added atoms. That with no reservoir has each cell at the potentials that favour it least, of those that the two crystals allow. A relaxation has settled once its forces are under 0.12 eV/Å and the next step promises under 0.03 eV, or once they are under 0.35 eV/Å and two steps have gained under 0.03 eV.", "check_against_measurements": {"summary": "This method failed its comparison with measurements on such contacts. Against published hole barriers of 38 contacts on bare or terminated diamond, it was 0.62 eV off (root mean square), and 0.31 eV too high on average. The difference between two contacts or terminations was 0.66 eV off, which ties with the 0.67 eV of predicting none. Compounds and interface energies are unchecked. That comparison came before terminated faces were made to keep their order, and a rerun of most of those cases was no better. The calculated gap is 5.30 eV, against a measured 5.47 (as quoted by Baumann and Nemanich, Journal of Applied Physics 83, 2072, 1998). So these values are this method's, and aren't known to be a real contact's.", "properties": {}}, "notes": ["with one cell, the barrier is that of the arrangement found, and another search could give a different one", "every interface is clean and at 0 K; the search lets the outer 3 to 4 Å of each crystal mix, which for a reactive metal can take up most or all of the contact, as that may be only 11 Å thick", "the search is short and can miss the lowest arrangement, and the barriers have no image lowering or band bending", "the k-mesh is shifted to leave out the zone's centre, so states at a band's very edge aren't sampled; a negative barrier means that the Fermi level lies in the band, and its size is rough", "VASP supplied the band edges' small steps from the k-mesh to the true extrema, and the spin–orbit shift", "each face has one terminating atom for each of its outer atoms, and the search favoured arrangements that keep that layer on it under the contact"], "electron_barrier_eV": 2.8, "hole_barrier_eV": 2.5, "hse06_band_gap_eV": 5.3, "interface_energy_J_per_m2": 2.22, "interface_energy_with_no_reservoir_J_per_m2": 2.22, "values_are": "means over the cells", "cells_without_a_result": 0, "barrier_standard_error_eV": 0.17, "barrier_standard_error_is": "from the 0.17 eV by which such a contact's cells usually scatter", "chemical_potentials_against_the_elements_eV": {"C": 0.0, "V": 0.0}, "cells": [{"contact_face": "(110)", "contact_strains_percent": [-2.5, -2.5], "area_angstrom2": 35.9, "formula": "C120N16V36", "electron_barrier_eV": 2.8, "hole_barrier_eV": 2.5, "interface_energy_J_per_m2": 2.22, "k_mesh": [6, 4, 1], "largest_force_eV_per_angstrom": 0.343, "relaxation_settled": true, "thickest_mixed_layer_angstrom": 0.0, "contact_atoms": 36, "contact_atoms_over_3.6_angstrom_from_the_semiconductors": 24, "structure_from_the_learned_potential": {"lattice_angstrom": [[5.035, 0.0, 0.0], [0.0, 7.121, 0.0], [-2.517, -3.546, 33.983]], "species": ["V", "V", "V", "V", "V", "V", "V", "V", "V", "V", "V", "V", "N", "N", "N", "N", "N", "N", "N", "N", "C", "C", "C", "C", "C", "C", "C", "C", "C", "C", "C", "C", "C", "C", "C", "C", "C", "C", "C", "C", "C", "C", "C", "C", "C", "C", "C", "C", "C", "C", "C", "C", "C", "C", "C", "C", "C", "C", "C", "C", "C", "C", "C", "C", "C", "C", "C", "C", "C", "C", "C", "C", "C", "C", "C", "C", "C", "C", "C", "C", "C", "C", "C", "C", "C", "C", "C", "C", "C", "C", "C", "C", "C", "C", "C", "C", "C", "C", "C", "C", "C", "C", "C", "C", "C", "C", "C", "C", "C", "C", "C", "C", "C", "C", "C", "C", "C", "C", "C", "C", "C", "C", "C", "C", "C", "C", "C", "C", "C", "C", "C", "C", "C", "C", "C", "C", "C", "C", "C", "C", "N", "N", "N", "N", "N", "N", "N", "N", "V", "V", "V", "V", "V", "V", "V", "V", "V", "V", "V", "V", "V", "V", "V", "V", "V", "V", "V", "V", "V", "V", "V", "V"], "cartesian_positions_angstrom": [[0.766, 2.997, -13.1], [3.284, 2.997, -13.1], [4.194, 0.623, -13.056], [1.677, 0.623, -13.056], [4.997, 5.393, -13.04], [2.479, 5.393, -13.039], [1.462, 4.116, -10.922], [3.98, 4.116, -10.924], [2.48, 1.835, -10.843], [4.998, 1.835, -10.842], [3.53, 6.621, -10.82], [1.012, 6.621, -10.82], [2.64, 3.301, -9.651], [0.12, 3.302, -9.652], [1.2, 1.134, -9.62], [3.716, 1.134, -9.617], [4.043, 5.252, -9.319], [1.524, 5.255, -9.318], [4.833, 6.277, -9.284], [2.314, 6.279, -9.284], [2.595, 3.636, -8.226], [0.071, 3.634, -8.227], [1.194, 0.805, -8.214], [3.712, 0.802, -8.208], [3.838, 4.504, -8.095], [1.319, 4.503, -8.093], [4.963, 7.069, -8.088], [2.44, 7.071, -8.087], [1.256, 1.787, -7.002], [2.535, 2.661, -7.0], [3.768, 1.788, -6.995], [0.016, 2.658, -7.0], [3.783, 5.347, -6.859], [1.261, 5.348, -6.852], [5.021, 6.226, -6.852], [2.506, 6.226, -6.851], [3.78, 0.903, -5.674], [1.262, 0.901, -5.679], [2.514, 3.547, -5.68], [5.035, 3.544, -5.68], [1.253, 4.431, -5.643], [3.777, 4.431, -5.647], [0.001, 0.016, -5.638], [2.522, 0.018, -5.637], [3.774, 1.787, -4.413], [2.516, 2.666, -4.412], [1.258, 1.784, -4.415], [5.035, 2.665, -4.414], [1.258, 5.336, -4.393], [2.518, 6.228, -4.393], [3.775, 5.334, -4.392], [-0.001, 6.226, -4.39], [0.0, 0.0, -3.147], [3.777, 4.451, -3.147], [0.0, 3.561, -3.147], [3.777, 0.89, -3.147], [2.518, 0.0, -3.147], [1.259, 4.451, -3.147], [2.518, 3.561, -3.147], [1.259, 0.89, -3.147], [1.259, 1.78, -1.888], [0.0, 6.231, -1.888], [1.259, 5.341, -1.888], [0.0, 2.67, -1.888], [3.777, 1.78, -1.888], [2.518, 6.231, -1.888], [3.777, 5.341, -1.888], [2.518, 2.67, -1.888], [2.518, 3.561, -0.629], [1.259, 0.89, -0.629], [2.518, 0.0, -0.629], [1.259, 4.451, -0.629], [0.0, 3.561, -0.629], [3.777, 0.89, -0.629], [0.0, 0.0, -0.629], [3.777, 4.451, -0.629], [3.777, 5.341, 0.629], [2.518, 2.67, 0.629], [3.777, 1.78, 0.629], [2.518, 6.231, 0.629], [1.259, 5.341, 0.629], [0.0, 2.67, 0.629], [1.259, 1.78, 0.629], [0.0, 6.231, 0.629], [0.0, 0.0, 1.888], [3.777, 4.451, 1.888], [0.0, 3.561, 1.888], [3.777, 0.89, 1.888], [2.518, 0.0, 1.888], [1.259, 4.451, 1.888], [2.518, 3.561, 1.888], [1.259, 0.89, 1.888], [1.259, 1.78, 3.147], [0.0, 6.231, 3.147], [1.259, 5.341, 3.147], [0.0, 2.67, 3.147], [3.777, 1.78, 3.147], [2.518, 6.231, 3.147], [3.777, 5.341, 3.147], [2.518, 2.67, 3.147], [1.262, 4.453, 4.401], [3.778, 4.451, 4.401], [2.52, 0.001, 4.398], [0.002, 0.005, 4.396], [1.264, 0.89, 4.408], [3.777, 0.89, 4.409], [0.002, 3.562, 4.412], [2.52, 3.562, 4.409], [1.259, 5.341, 5.652], [2.517, 6.237, 5.648], [-0.002, 6.237, 5.65], [3.772, 5.341, 5.651], [3.776, 1.786, 5.676], [-0.002, 2.665, 5.681], [2.516, 2.665, 5.675], [1.258, 1.786, 5.674], [5.038, 0.016, 6.905], [3.777, 4.433, 6.903], [2.52, 0.023, 6.9], [1.261, 4.434, 6.905], [3.783, 0.909, 6.942], [2.519, 3.551, 6.941], [1.257, 0.909, 6.939], [5.038, 3.555, 6.941], [5.03, 6.227, 8.114], [3.789, 5.349, 8.111], [2.509, 6.222, 8.105], [1.267, 5.348, 8.113], [1.252, 1.796, 8.258], [3.77, 1.794, 8.262], [2.535, 2.665, 8.262], [0.013, 2.669, 8.26], [4.962, 7.073, 9.345], [2.447, 7.075, 9.336], [3.836, 4.51, 9.351], [1.319, 4.513, 9.354], [1.197, 0.814, 9.47], [3.717, 0.815, 9.476], [0.074, 3.645, 9.487], [2.59, 3.644, 9.485], [2.316, 6.286, 10.539], [4.836, 6.282, 10.543], [4.046, 5.265, 10.572], [1.528, 5.267, 10.576], [1.2, 1.143, 10.876], [3.721, 1.144, 10.878], [0.128, 3.3, 10.907], [2.644, 3.302, 10.906], [3.534, 6.628, 12.075], [1.016, 6.629, 12.076], [2.481, 1.842, 12.1], [4.999, 1.842, 12.101], [3.982, 4.124, 12.175], [1.464, 4.124, 12.176], [4.998, 5.4, 14.296], [2.48, 5.4, 14.296], [1.679, 0.633, 14.313], [4.196, 0.633, 14.313], [3.287, 3.005, 14.355], [0.77, 3.005, 14.355], [5.0, 1.83, 16.517], [2.482, 1.83, 16.517], [1.624, 4.209, 16.516], [0.816, 6.572, 16.495], [4.142, 4.209, 16.516], [3.334, 6.572, 16.495], [0.816, 3.016, 18.746], [3.334, 3.016, 18.746], [2.482, 5.393, 18.724], [1.624, 0.652, 18.725], [4.999, 5.393, 18.724], [4.142, 0.652, 18.725]]}, "structure_relaxed_in_r2scan": {"lattice_angstrom": [[5.035, 0.0, 0.0], [0.0, 7.121, 0.0], [-2.528, -3.537, 33.847]], "species": ["V", "V", "V", "V", "V", "V", "V", "V", "V", "V", "V", "V", "N", "N", "N", "N", "N", "N", "N", "N", "C", "C", "C", "C", "C", "C", "C", "C", "C", "C", "C", "C", "C", "C", "C", "C", "C", "C", "C", "C", "C", "C", "C", "C", "C", "C", "C", "C", "C", "C", "C", "C", "C", "C", "C", "C", "C", "C", "C", "C", "C", "C", "C", "C", "C", "C", "C", "C", "C", "C", "C", "C", "C", "C", "C", "C", "C", "C", "C", "C", "C", "C", "C", "C", "C", "C", "C", "C", "C", "C", "C", "C", "C", "C", "C", "C", "C", "C", "C", "C", "C", "C", "C", "C", "C", "C", "C", "C", "C", "C", "C", "C", "C", "C", "C", "C", "C", "C", "C", "C", "C", "C", "C", "C", "C", "C", "C", "C", "C", "C", "C", "C", "C", "C", "C", "C", "C", "C", "C", "C", "N", "N", "N", "N", "N", "N", "N", "N", "V", "V", "V", "V", "V", "V", "V", "V", "V", "V", "V", "V", "V", "V", "V", "V", "V", "V", "V", "V", "V", "V", "V", "V"], "cartesian_positions_angstrom": [[0.834, 2.951, -13.113], [3.352, 2.951, -13.113], [4.243, 0.597, -13.082], [1.726, 0.597, -13.082], [5.074, 5.354, -13.01], [2.556, 5.354, -13.01], [1.468, 4.127, -10.906], [3.985, 4.127, -10.907], [2.489, 1.828, -10.845], [5.007, 1.828, -10.844], [3.515, 6.631, -10.809], [0.997, 6.631, -10.809], [2.646, 3.28, -9.646], [0.126, 3.28, -9.647], [1.198, 1.138, -9.609], [3.712, 1.14, -9.61], [4.063, 5.236, -9.33], [1.547, 5.24, -9.33], [4.819, 6.296, -9.296], [2.301, 6.296, -9.298], [2.596, 3.638, -8.225], [0.077, 3.638, -8.23], [1.192, 0.799, -8.208], [3.709, 0.796, -8.21], [3.846, 4.501, -8.096], [1.328, 4.503, -8.096], [4.957, 7.064, -8.076], [2.437, 7.062, -8.078], [1.249, 1.79, -7.001], [2.531, 2.662, -6.999], [3.765, 1.787, -7.001], [0.012, 2.668, -6.997], [3.785, 5.351, -6.86], [1.264, 5.35, -6.855], [5.023, 6.221, -6.849], [2.505, 6.221, -6.848], [3.776, 0.909, -5.678], [1.261, 0.91, -5.681], [2.518, 3.554, -5.69], [5.038, 3.558, -5.686], [1.26, 4.444, -5.647], [3.778, 4.443, -5.648], [0.0, 0.02, -5.648], [2.518, 0.019, -5.647], [3.777, 1.789, -4.413], [2.518, 2.671, -4.42], [1.26, 1.788, -4.412], [5.036, 2.672, -4.424], [1.259, 5.34, -4.392], [2.52, 6.236, -4.399], [3.779, 5.34, -4.394], [0.0, 6.237, -4.399], [0.0, 0.0, -3.147], [3.777, 4.451, -3.147], [0.0, 3.561, -3.147], [3.777, 0.89, -3.147], [2.518, 0.0, -3.147], [1.259, 4.451, -3.147], [2.518, 3.561, -3.147], [1.259, 0.89, -3.147], [1.259, 1.78, -1.888], [0.0, 6.231, -1.888], [1.259, 5.341, -1.888], [0.0, 2.67, -1.888], [3.777, 1.78, -1.888], [2.518, 6.231, -1.888], [3.777, 5.341, -1.888], [2.518, 2.67, -1.888], [2.518, 3.561, -0.629], [1.259, 0.89, -0.629], [2.518, 0.0, -0.629], [1.259, 4.451, -0.629], [0.0, 3.561, -0.629], [3.777, 0.89, -0.629], [0.0, 0.0, -0.629], [3.777, 4.451, -0.629], [3.777, 5.341, 0.629], [2.518, 2.67, 0.629], [3.777, 1.78, 0.629], [2.518, 6.231, 0.629], [1.259, 5.341, 0.629], [0.0, 2.67, 0.629], [1.259, 1.78, 0.629], [0.0, 6.231, 0.629], [0.0, 0.0, 1.888], [3.777, 4.451, 1.888], [0.0, 3.561, 1.888], [3.777, 0.89, 1.888], [2.518, 0.0, 1.888], [1.259, 4.451, 1.888], [2.518, 3.561, 1.888], [1.259, 0.89, 1.888], [1.259, 1.78, 3.147], [0.0, 6.231, 3.147], [1.259, 5.341, 3.147], [0.0, 2.67, 3.147], [3.777, 1.78, 3.147], [2.518, 6.231, 3.147], [3.777, 5.341, 3.147], [2.518, 2.67, 3.147], [1.255, 4.452, 4.404], [3.778, 4.452, 4.402], [2.518, -0.0, 4.403], [-0.002, 0.002, 4.404], [1.26, 0.889, 4.407], [3.774, 0.892, 4.413], [-0.001, 3.56, 4.409], [2.516, 3.565, 4.41], [1.259, 5.338, 5.656], [2.517, 6.239, 5.659], [0.0, 6.236, 5.657], [3.775, 5.339, 5.655], [3.775, 1.792, 5.678], [0.001, 2.674, 5.678], [2.515, 2.674, 5.676], [1.258, 1.79, 5.671], [5.032, 0.019, 6.908], [3.776, 4.436, 6.906], [2.516, 0.025, 6.909], [1.255, 4.439, 6.909], [3.777, 0.909, 6.941], [2.515, 3.553, 6.945], [1.254, 0.91, 6.936], [5.035, 3.554, 6.942], [5.022, 6.224, 8.11], [3.783, 5.353, 8.115], [2.504, 6.221, 8.108], [1.261, 5.353, 8.116], [1.248, 1.793, 8.254], [3.761, 1.794, 8.262], [2.527, 2.669, 8.265], [0.013, 2.669, 8.26], [4.953, 7.074, 9.334], [2.438, 7.076, 9.332], [3.84, 4.512, 9.357], [1.324, 4.511, 9.359], [1.191, 0.812, 9.465], [3.71, 0.812, 9.47], [0.071, 3.646, 9.49], [2.59, 3.645, 9.491], [2.298, 6.309, 10.556], [4.814, 6.306, 10.556], [4.058, 5.254, 10.588], [1.543, 5.256, 10.588], [1.191, 1.15, 10.867], [3.708, 1.151, 10.869], [0.124, 3.284, 10.906], [2.644, 3.283, 10.907], [3.51, 6.642, 12.069], [0.992, 6.642, 12.069], [2.484, 1.836, 12.105], [5.002, 1.836, 12.105], [3.981, 4.137, 12.164], [1.464, 4.137, 12.163], [5.067, 5.368, 14.27], [2.549, 5.368, 14.27], [1.718, 0.613, 14.342], [4.236, 0.613, 14.342], [3.343, 2.967, 14.375], [0.825, 2.967, 14.375], [5.083, 1.788, 16.516], [2.565, 1.788, 16.516], [1.717, 4.165, 16.458], [0.898, 6.522, 16.436], [4.235, 4.165, 16.458], [3.416, 6.522, 16.436], [0.897, 2.964, 18.674], [3.415, 2.964, 18.674], [2.565, 5.35, 18.594], [1.717, 0.607, 18.653], [5.082, 5.35, 18.594], [4.234, 0.607, 18.653]]}}], "run_times": ["structure search with the learned potential PET-MAD, 3 runs (118 to 258 atoms): 864 to 1,573 s each on 16 vCPUs (AMD EPYC).", "r²SCAN relaxation in our DFT code (172 atoms): 535 s on 16 vCPUs (Intel Xeon).", "r²SCAN single point in our DFT code (172 atoms): 1,055 s on 16 vCPUs (Intel Xeon)."]}